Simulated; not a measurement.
{"series": "On bare bixbyite In₂O₃(111), one In atom takes one hfac after another", "what_changes": "their number", "about": "These values are gathered from the members' own records, and the series may have further members that aren't given here. A pair of members is compared in the methods that have both. The methods disagree on it if two put it in opposite orders, each by more than any stated margin, and it's otherwise too close to tell if one is within that margin. Signs are counted likewise. A percentage is null where the mean size is within the margin. Agreement between methods doesn't show that they're right.", "quantities": [{"quantity": "the energy to take up the last ligand from its acid, in eV", "methods_and_checks": ["A model of a step in thermal atomic layer etching. Materials and reagents are varied systematically, so this pair needn't be a known or workable etch. Each value is the energy of its equation's right side less the left, so a large positive one is a very unfavourable step. What isn't in square brackets is a gas. Each gas is the one written molecule, though some would condense or form dimers, as those of Al and Ga do strongly. Plane-wave PAW DFT, with no zero-point terms. Learned potentials proposed the structures, r²SCAN+rVV10 converged them, and any other method is a single point on those. RPBE has no dispersion term, so can put a state that dispersion binds, as it does a large adsorbed molecule, far too high. This sort missed our check against whether acetylacetone etches oxide powders continuously, a little or not at all, which tests only an order. Over 9 cases, the energy of an atom's whole removal from one flat face in r²SCAN+rVV10 put 7 of 20 like pairs (35%) in the measured order, where the mark was 75% and chance gives 50%. So these energies alone don't tell which oxides an acid etches. No other acid was tested. Split afterwards, 4 of 6 pairs of one valence were right, but only 3 of the other 14. The likely reason is that these energies lack the entropy of the gas that is used up, and so favour a metal that takes more ligands. With two or more ligands on the atom, one search alone can miss a far lower form. "], "members": [{"member": "1", "note": "[surface] + Hhfac → [In with 1 hfac, 1 H]. hfac is hexafluoroacetylacetonate. By DFT, the surface with 1 hfac on its In atom and 1 H on its O atoms is metastable by about 0.4 eV.", "r²SCAN+rVV10": -2.7, "HSE06-D3(BJ)": -2.41, "rev-vdW-DF2": -1.92, "RPBE": -0.27, "ωB97M-V": -2.8}, {"member": "2", "note": "[In with 1 hfac, 1 H] + Hhfac → [In with 2 hfac, 2 H]. With 2 hfac, a ligand is mainly bonded to a neighbouring In atom. hfac is hexafluoroacetylacetonate. By a learned potential, the surface with 2 hfac on its In atom and 2 H on its O atoms is metastable by about 1.2 eV.", "r²SCAN+rVV10": -1.4, "HSE06-D3(BJ)": -1.22, "rev-vdW-DF2": -0.9, "RPBE": 0.27, "ωB97M-V": -1.4}, {"member": "3", "note": "[In with 2 hfac, 2 H] + Hhfac → [In with 3 hfac, 3 H]. With 2 hfac, a ligand is mainly bonded to a neighbouring In atom. With 3 hfac, the In atom has moved 2.2 Å from its site, and is already partly removed. hfac is hexafluoroacetylacetonate. By a learned potential, the surface with 3 hfac on its In atom and 3 H on its O atoms is metastable by about 1.6 eV. Its own record lists a doubt.", "r²SCAN+rVV10": -1.51, "HSE06-D3(BJ)": -1.24, "ωB97M-V": -1.54}]}]}